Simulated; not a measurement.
{"formula": "Y4Sb2AsTe", "space_group": "P2/m", "property": "optical response and colour of a metal", "method": {"name": "r²SCAN+rVV10", "program": "dft", "known_error": "In our tests on 21 metals, its reflectance near 633 nm missed the measured one by 4 percentage points in the median, but by 19 to 28 in copper, TiN and AuAl₂, and in an earlier test by 38 in VN."}, "notes": ["The spectrum is that of independent particles, without local fields or spin–orbit coupling. The free electrons' damping isn't calculated, but taken as 0.1 eV. The transitions between bands are smeared by 0.1 eV, and their lifetimes, which would smooth peaks and dips, are left out.", "A reflectance is a flat surface's at normal incidence, and the colour is that of its mirror reflection in daylight. They and ε are means over polarisations. The film is free-standing and has that mean ε, and the sunlight is AM1.5G. The sphere is far smaller than the wavelength, and a value for a range is a mean over photon energy.", "The lowest plasmon is taken as the first energy at which ε₁ rises through zero with an ε₂ under 2, or under 5 if that zero is sharp. The strongest peak of energy loss can lie far higher."], "structure": {"cell": {"a": 7.435, "b": 4.291, "c": 7.464, "beta": 109.42}, "sites": [["Y", "2m", 0.2591, 0, 0.7646], ["Y", "2n", 0.2507, 0.5, 0.237], ["Sb", "1a", 0, 0, 0], ["Sb", "1f", 0, 0.5, 0.5], ["As", "1e", 0.5, 0.5, 0], ["Te", "1g", 0.5, 0, 0.5]], "relaxed_in": "r²SCAN+rVV10", "starting_structure": "a calculated one from the Alexandria database"}, "values": {"unscreened_plasma_energy_of_free_electrons_eV": 3.62, "least_unscreened_plasma_energy_over_polarisations_eV": 3.55, "polarisation_of_plasmon_and_onset": "none, as they are those of the mean ε", "lowest_plasmon_eV": 0.96, "interband_onset_eV": null, "width_of_clear_window_above_plasmon_eV": 0.07, "reflectance_percent": {"450 nm": 35, "550 nm": 35, "633 nm": 34, "650 nm": 33}, "permittivity_at_633_nm": {"ε1": 9.3, "ε2": 7.9}, "interband_ε2": {"0.5 eV": 2.4, "0.75 eV": 0.62, "1 eV": 0.76, "1.25 eV": 4.0, "1.5 eV": 6.1, "2 eV": 8.0, "3 eV": 10, "5 eV": 10}, "colour_CIELAB": {"L*": 66, "a*": -1, "b*": 0, "C*": 1}, "sunlight_absorbed_by_an_opaque_piece_percent": 63, "daylight_through_a_10_nm_film_percent": 41, "width_of_hyperbolic_range_eV": 0.0, "absorption_of_a_small_sphere_in_water_um2_per_um3": {"400 to 700 nm": 11, "700 to 1350 nm": 6.4}, "mean_interband_ε2_from_800_to_2500_nm": 2.6}, "ground_state": {"method": "r²SCAN+rVV10", "program": "dft", "energy_above_hull_meV_per_atom": 35, "magnetic_order": "none"}, "notes_on_the_results": {"notes": ["The free electrons' plasma energy is 3.62 eV (3.7 along b, 3.7 at 36° from a and 3.5 at 16° from c). With the transitions between bands, the lowest plasmon lies at 0.96 eV, where the mean ε₁ rises through zero and ε₂, with the free electrons' part, is 2.0. With such a loss a zero counts only if its width is under a fifth of its energy, and this one's width is 0.10 eV, which depends on the assumed damping.", "Up to 8 eV, the mean ε₂ of the transitions between bands has a local peak of 11 at 3.3 eV. It is already over 1 at 0.3 eV, the lowest energy that is looked at, so no onset is given. But it falls under 1 higher up. Counting only energies below 5 eV, it stays there longest from 0.67 eV, and that stretch ends at 1.03 eV. It stays under 1 from the plasmon up to 1.03 eV, which is a clear window of 0.07 eV, less than the transitions are smeared by.", "At 633 nm, depending on the polarisation, the reflectance runs from 33 to 35%, a contrast of 2 points.", "Between 0.5 and 5 eV, a small sphere of it in water absorbs with its most prominent peak at 0.88 eV, where its cross-section for each volume is 40 μm² per μm³ and ε is −3.4 + 2.2i for the polarisation that absorbs most. The sphere's plasmon needs ε₁ near −3.5 and a small ε₂.", "From 5.15 eV to 5.23 eV, ε₁ is negative for one polarisation and positive for another. But to count as hyperbolic it has to be larger in size than ε₂ in both, and no such range is 0.05 eV wide. Within that stretch it comes nearest at 5.19 eV, where ε is −0.28 + 10i at 40° from c and 0.27 + 10i at 20° from a."]}, "run_times": {"this_property": ["r²SCAN+rVV10 single point with independent-particle optics (8 atoms, 250 k-points, 136 bands, k·p interpolation between the k-points): 38 s on 16 vCPUs (AMD EPYC)."]}}